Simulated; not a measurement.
{"formula": "VAgAu2", "space_group": "P4/mmm", "property": "magnetic moments under pressure", "method": {"name": "r²SCAN, from cells of slightly less and more volume with the shape and atoms relaxed, at 0 K", "program": "dft", "known_error": "In our tests of r²SCAN on three strongly magnetic metals, the net moment's fall with pressure was within 12% of the measured one in two of them, but three times too small in YFe₂, and in 29 crystals whose d ln m/d ln V was 1 or more, another meta-GGA found no magnetic order in half, and typically differed by a factor of two in the rest."}, "notes": ["The values leave out spin–orbit coupling.", "The remaining notes are on the crystal's structure and ground state.", "r²SCAN can give a metal moments that are too large, or that the real one lacks, and can choose the wrong order."], "structure": {"cell": {"a": 2.898, "c": 7.974}, "sites": [["V", "1a", 0, 0, 0], ["Ag", "1b", 0, 0, 0.5], ["Au", "2h", 0.5, 0.5, 0.2362]], "relaxed_in": "r²SCAN", "starting_structure": "a calculated one from the Alexandria database"}, "values": {"log_moment_slope_with_log_volume": 0.98, "hydrostatic_bulk_modulus_GPa": 129}, "ground_state": {"method": "r²SCAN", "program": "dft", "energy_above_hull_meV_per_atom": 1, "magnetic_order": "antiferromagnetic"}, "notes_on_the_results": {"notes": ["With 2% less and more volume (steps of 0.02 in ln V), and the shape and atoms relaxed, in the same magnetic order, the pressure changes by +2.74 and −2.43 GPa, which is a bulk modulus of 129 GPa. Each 1% of volume changes a by 0.38% and c by 0.23%.", "The integral of the spin density's size, which is 0.59 μB per atom, changes by −1.99% when squeezed and by +1.92% when stretched, so d ln m/d ln V is 0.98."]}, "run_times": {"this_property": ["r²SCAN relaxation in a fixed cell, 5 runs (8 atoms, 648 k-points, spin-polarised): from 9 s (1 step) to 46 s (3 steps) on 16 vCPUs (Intel Xeon), summing to 2.2 min."]}}